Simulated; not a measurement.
{"formula": "Hf3Zr2Ni2", "space_group": "C2/m", "property": "optical response and colour of a metal", "method": {"name": "r²SCAN", "program": "dft", "known_error": "In our tests on 21 metals, its reflectance near 633 nm missed the measured one by 4 percentage points in the median, but by 19 to 28 in copper, TiN and AuAl₂, and in an earlier test by 38 in VN."}, "notes": ["The spectrum is that of independent particles, without local fields or spin–orbit coupling. The free electrons' damping isn't calculated, but taken as 0.1 eV. The transitions between bands are smeared by 0.1 eV, and their lifetimes, which would smooth peaks and dips, are left out.", "A reflectance is a flat surface's at normal incidence, and the colour is that of its mirror reflection in daylight. They and ε are means over polarisations. The film is free-standing and has that mean ε, and the sunlight is AM1.5G. The sphere is far smaller than the wavelength, and a value for a range is a mean over photon energy.", "The lowest plasmon is taken as the first energy at which ε₁ rises through zero with an ε₂ under 2, or under 5 if that zero is sharp. The strongest peak of energy loss can lie far higher. Over 8 eV ε₁ often grazes zero, so the plasmon can be many eV wide, and another zero could have counted. Its energy hasn't been tested against measurement."], "structure": {"cell": {"a": 11.077, "b": 3.27, "c": 8.157, "beta": 114.65}, "sites": [["Hf", "2a", 0, 0, 0], ["Hf", "4i", 0.114, 0, 0.442], ["Zr", "4i", 0.3417, 0, 0.1856], ["Ni", "4i", 0.339, 0, 0.771]], "relaxed_in": "r²SCAN", "starting_structure": "a calculated one from the Alexandria database"}, "values": {"unscreened_plasma_energy_of_free_electrons_eV": 2.89, "least_unscreened_plasma_energy_over_polarisations_eV": 2.43, "polarisation_of_plasmon_and_onset": "in the direction in which the crystal conducts best", "lowest_plasmon_eV": 17.08, "interband_onset_eV": null, "reflectance_percent": {"450 nm": 53, "550 nm": 53, "633 nm": 58, "650 nm": 59}, "permittivity_at_633_nm": {"ε1": -3.0, "ε2": 22}, "interband_ε2": {"0.5 eV": 77, "0.75 eV": 51, "1 eV": 38, "1.25 eV": 33, "1.5 eV": 29, "2 eV": 21, "3 eV": 13, "5 eV": 8.9}, "plasmonic_quality_−ε1/ε2_at_633_nm": 0.14, "colour_CIELAB": {"L*": 79, "a*": 2, "b*": 1, "C*": 2}, "sunlight_absorbed_by_an_opaque_piece_percent": 41, "daylight_through_a_10_nm_film_percent": 22, "width_of_hyperbolic_range_eV": 0.0, "absorption_of_a_small_sphere_in_water_um2_per_um3": {"400 to 700 nm": 15, "700 to 1350 nm": 4.5}, "mean_interband_ε2_from_800_to_2500_nm": 43}, "ground_state": {"method": "r²SCAN", "program": "dft", "energy_above_hull_meV_per_atom": 33, "magnetic_order": "none"}, "notes_on_the_results": {"notes": ["The free electrons' plasma energy is 2.89 eV (3.4 along b, 2.8 at 55° from a and 2.4 at 30° from c). The plasmon is given for light polarised in the direction in which the crystal conducts best. That polarisation's ε₁ first rises through zero at 1.15 eV, but with an ε₂ of 32 that is too damped to count as a plasmon. The lowest zero that is sharp, or has little loss, is the plasmon at 17.08 eV.", "For light polarised in the direction in which the crystal conducts best, the ε₂ of the transitions between bands is already over 1 at 0.3 eV, the lowest energy that is looked at, so no onset is given. A clear window, in which it stays under 1 just above the plasmon, is looked for only where the plasmon lies under 5 eV.", "At 633 nm, depending on the polarisation, the reflectance runs from 57 to 59%, a contrast of 2 points.", "The absorption of a small sphere of it in water has no strong, clear peak between 0.5 and 5 eV, but rises to 59 μm² per μm³ by 5 eV. The sphere's plasmon needs ε₁ near −3.5 and a small ε₂.", "From 2.21 eV to 3.48 eV, ε₁ is negative for one polarisation and positive for another, and that is the widest of several such stretches. But to count as hyperbolic it has to be larger in size than ε₂ in both, and no such range is 0.05 eV wide. Within that stretch it comes nearest at 2.52 eV, where ε is −4.6 + 18i at 43° from a and 2.1 + 16i at 19° from c."]}, "run_times": {"this_property": ["r²SCAN single point with independent-particle optics (7 atoms, 432 k-points, 75 empty bands, k·p interpolation between the k-points): 49 min on 4 vCPUs (AMD EPYC)."]}}